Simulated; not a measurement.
{"formula": "ZnAl2Se4", "space_group": "Pm", "property": "electric field gradients and quadrupole couplings", "method": {"name": "r²SCAN+rVV10", "program": "dft", "known_error": "In our tests on 74 crystals, 83 quadrupole couplings of various elements lay typically 10% from the measured ones, and within 25% four times in five, though small ones can be far off."}, "notes": ["The gradients are for atoms at rest. Vzz is the tensor's principal value of largest size. A coupling is the size of eQVzz/h, for the isotope's tabulated quadrupole moment Q (Stone, IAEA, INDC(NDS)-0833, 2021). A site's number counts its element's sites in the structure's order.", "The remaining notes are on the crystal's structure and ground state.", "The gap in r²SCAN+rVV10 is typically 20 to 30% too narrow, by our tests."], "caution": "Some of these results are doubtful; see the notes after them.", "values": {"sites": {"Zn": {"Vzz_1e21_V_per_m2": 3.28, "asymmetry": 0.47, "isotope": "67Zn", "quadrupole_coupling_size_MHz": 9.68, "highest_NQR_line_MHz": 2.79}, "Al1": {"Vzz_1e21_V_per_m2": -2.13, "asymmetry": 0.98, "isotope": "27Al", "quadrupole_coupling_size_MHz": 7.55, "highest_NQR_line_MHz": 2.0}, "Al2": {"Vzz_1e21_V_per_m2": 2.72, "asymmetry": 0.84, "Vzz_axis": "towards a neighbouring Se", "isotope": "27Al", "quadrupole_coupling_size_MHz": 9.64, "highest_NQR_line_MHz": 2.62}, "Se1": {"Vzz_1e21_V_per_m2": -13.9, "asymmetry": 0.18}, "Se2": {"Vzz_1e21_V_per_m2": -14.5, "asymmetry": 0.12}, "Se3": {"Vzz_1e21_V_per_m2": -25.3, "asymmetry": 0.36}, "Se4": {"Vzz_1e21_V_per_m2": -6.31, "asymmetry": 0.46}}}, "structure": {"cell": {"a": 6.404, "b": 3.826, "c": 6.822, "beta": 90.28}, "sites": [["Zn", "1a", 0, 0, 0], ["Al", "1b", 0.0102, 0.5, 0.4813], ["Al", "1b", 0.4619, 0.5, 0.8029], ["Se", "1a", 0.3794, 0, 0.0054], ["Se", "1a", 0.8464, 0, 0.3257], ["Se", "1b", 0.3711, 0.5, 0.4766], ["Se", "1b", 0.854, 0.5, 0.8124]], "relaxed_in": "r²SCAN+rVV10", "starting_structure": "a calculated one from the Materials Project"}, "ground_state": {"method": "r²SCAN+rVV10", "program": "dft", "energy_above_hull_meV_per_atom": 53, "magnetic_order": "none"}, "notes_on_the_results": {"notes": ["By Löwdin's projections, Al1's p orbital along the axis of Vzz holds 0.58 electrons, and the two across it 0.54 each on average; Al2's p orbital along the axis of Vzz holds 0.51 electrons, and the two across it 0.58 each on average. These counts move charge from anions to cations, so they compare only between sites with like neighbours, and to about 0.03 electron. In our tests an imbalance of under 0.2 electron followed the gradient poorly.", "Where the asymmetry is near 1, Vzz's sign and axis say little.", "The remaining notes are on the crystal's structure and ground state.", "The crystal lies 53 meV per atom above another structure of this formula, a measured one (COD 1537366) in space group I-4."]}, "run_times": {"this_property": ["r²SCAN+rVV10 single point with electric field gradients (7 atoms, 216 k-points): 39 s on 4 vCPUs (Intel Xeon).", "r²SCAN+rVV10 single point (7 atoms, 216 k-points): 43 s on 4 vCPUs (Intel Xeon).", "Together these used 5.5 vCPU-minutes."]}}